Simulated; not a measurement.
{"formula": "RbNbO3", "space_group": "P4mm", "property": "self-trapping of a carrier as a small polaron", "of": {"carrier": "electron"}, "method": {"name": "r²SCAN supercell at one k-point, searched from several distortions in PBEsol, with the carrier's self-interaction avoided by taking its energy from an orbital of the distorted, neutral cell and its forces from a run with a twentieth of it", "program": "VASP 6.6.1, with our DFT code for the permittivities", "known_error": "In 34 cases in oxides and halides, of which only three were free holes, it agreed with measurement on whether a carrier traps itself."}, "notes": ["A starting distortion around a single atom was calculated for Nb, and for no other element.", "The remaining notes are on the crystal's structure and ground state.", "The measured crystal that matches it was made under high pressure, and may be only metastable at normal pressure.", "A real form can lie above another if it is made at high pressure or temperature. DFT can also misrank two forms, as r²SCAN puts rutile above anatase, and hcp Co above bcc.", "The gap in r²SCAN is typically 20 to 30% too narrow, by our tests."], "caution": "The crystal's structure or ground state is in some doubt; see the notes after the results.", "structure": {"cell": {"a": 3.837, "c": 5.506}, "sites": [["Rb", "1a", 0, 0, 0], ["Nb", "1b", 0.5, 0.5, 0.5083], ["O", "1b", 0.5, 0.5, 0.1854], ["O", "2c", 0.5, 0, 0.5974]], "relaxed_in": "r²SCAN", "starting_structure": "a measured one from the Crystallography Open Database"}, "values": {"trapping_energy_eV": 0.0}, "ground_state": {"method": "r²SCAN", "program": "our DFT code", "energy_above_hull_meV_per_atom": 19, "magnetic_order": "none"}, "notes_on_the_results": {"notes": ["The supercell has 50 atoms, and its images lie 10.2 Å apart. In that cell, at one mean-value k-point, away from Γ, VASP relaxed two starting distortions with PBEsol, in which none bound the electron, and then the likeliest of them with r²SCAN. In r²SCAN, at that k-point, the undistorted cell's lowest empty orbital is 100% on Nb, counting only what lies within spheres about the atoms, which would miss much of it if it is s-like.", "No self-trapped electron was found. From the likeliest starting structure it spread too far to count as localised in both functionals, even when the forces that it exerts on the atoms were artificially increased. So the trapping energy is given as 0. A large polaron, wider than the cell, isn't ruled out.", "The remaining notes are on the crystal's structure and ground state.", "The crystal's relaxation moved far from the starting structure.", "Its volume ends 17% larger and its cell's c ends 28% longer than in the measured structure from which it began, which is beyond the usual error.", "The crystal lies 19 meV per atom above another structure of this formula, a measured one (COD 1530739) in space group P-1."]}, "run_times": {"this_property": ["Our DFT code, r²SCAN single point (5 atoms, 100 k-points): 6 s on 4 vCPUs (Intel Xeon).", "Our DFT code, r²SCAN DFPT Γ-point phonons, permittivity and Born charges with their ground state (5 atoms, 100 k-points, further k-points of its own for the field's response): 63 s on 4 vCPUs (Intel Xeon).", "pydefect, finite-size charge corrections: 4 s on 4 vCPUs (Intel Xeon)."]}}